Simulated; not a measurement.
{"material": "GdB₂ on 3C-SiC(110)", "family": "contacts to silicon carbide", "design": {"semiconductor": "3C-SiC", "face": "(110)", "contact": "GdB2"}, "name": "GdB₂ on 3C-SiC(110)", "semiconductor": "3C-SiC", "semiconductor_face": "(110)", "contact": "GdB2", "contact_structure": "relaxed from COD 1510702", "contact_space_group": "P6/mmm", "spin": "none, so any magnetic order is left out", "terminating_element": null, "segregated_element": null, "method": "Periodic cells of alternating semiconductor and contact, each with two interfaces and its own orientation of the contact, which takes the strain. The learned potential PET-MAD chose each cell's endings and arrangement. Our DFT code then relaxed all but the semiconductor's middle in r²SCAN (PAW, 480 eV). A barrier joins r²SCAN's Fermi level to the bulk's HSE06 band edges through the electrostatic potential in that middle, with spin–orbit coupling in the valence edge. It and the interface energy are means of the cell's two interfaces. The interface energy is against the bulk semiconductor and the strained contact, whose strain energy is the learned potential's, at the chemical potentials given, which are in the middle of any range that is left free, and against the pure element for any added atoms. That with no reservoir has each cell at the potentials that favour it least, of those that the two crystals allow. A relaxation has settled once its forces are under 0.12 eV/Å and the next step promises under 0.03 eV, or once they are under 0.35 eV/Å and two steps have gained under 0.03 eV.", "check_against_measurements": {"summary": "This method failed its comparison with measurements on such contacts. Against 8 published barriers of cleanly laid or reacted contacts on bare 6H-SiC, it was 0.39 eV off (root mean square), and 0.18 eV too high on average. Seven more, on oxygen-covered 3C-SiC, were 0.71 eV too low. Over all 15, the difference between two contacts was 0.51 eV off, which is worse than the 0.41 eV of predicting none, and had the right sign in only 12 of 23 pairs that differ by 0.2 eV or more. Most compounds, and interface energies, are unchecked. The calculated gaps are 0.11 to 0.14 eV under the measured ones in Hara's thesis (Kyoto University). So these values are this method's, and aren't known to be a real contact's.", "properties": {}}, "known_limit": "Where our DFT code holds a lanthanide's 4f shell in the core, it uses pslibrary's PAW files with an added f projector. That projector was set by agreement with VASP, so a repeat in VASP isn't wholly independent.", "notes": ["the 4f electrons of Gd are held in the core, as for a trivalent atom", "every interface is clean and at 0 K; the search lets the outer 3 to 4 Å of each crystal mix, which for a reactive metal can take up most or all of the contact, as that may be only 11 Å thick", "the search is short and can miss the lowest arrangement, and the barriers have no image lowering or band bending", "the k-mesh is shifted to leave out the zone's centre, so states at a band's very edge aren't sampled; a negative barrier means that the Fermi level lies in the band, and its size is rough", "VASP supplied the band edges' small steps from the k-mesh to the true extrema, and the spin–orbit shift", "the learned potential was given Y in place of Gd"], "electron_barrier_eV": 0.69, "hole_barrier_eV": 1.53, "hse06_band_gap_eV": 2.22, "interface_energy_J_per_m2": 1.99, "interface_energy_with_no_reservoir_J_per_m2": 2.26, "values_are": "means over the cells", "cells_without_a_result": 0, "barrier_standard_error_eV": 0.19, "barrier_standard_error_is": "from the 0.27 eV by which such a contact's cells usually scatter", "chemical_potentials_against_the_elements_eV": {"Si": -0.36, "C": -0.36, "Gd": -0.86, "B": -0.43}, "cells": [{"contact_face": "(10-10)", "contact_strains_percent": [3.5, -0.9], "area_angstrom2": 53.6, "formula": "C53B34Gd20Si53", "electron_barrier_eV": 0.62, "hole_barrier_eV": 1.6, "interface_energy_J_per_m2": 1.99, "rough_electron_barriers_at_the_semiconductors_upper_and_lower_faces_from_the_field_in_its_middle_eV": [0.74, 0.5], "k_mesh": [6, 4, 1], "largest_force_eV_per_angstrom": 0.097, "relaxation_settled": true, "thickest_mixed_layer_angstrom": 0.4, "contact_atoms": 54, "contact_atoms_over_3.6_angstrom_from_the_semiconductors": 36, "structure_from_the_learned_potential": {"lattice_angstrom": [[3.079, 4.354, 0.0], [-9.236, 4.354, 0.0], [-2.738, 3.44, 34.555]], "species": ["B", "B", "B", "B", "B", "B", "B", "B", "Gd", "Gd", "Gd", "Gd", "C", "B", "B", "C", "Si", "C", "C", "Si", "C", "Si", "Si", "Si", "C", "C", "Si", "Si", "Si", "C", "C", "C", "C", "C", "Si", "Si", "C", "Si", "Si", "Si", "C", "Si", "C", "Si", "C", "Si", "C", "Si", "C", "Si", "C", "Si", "C", "Si", "C", "Si", "C", "Si", "C", "Si", "C", "Si", "C", "Si", "C", "Si", "C", "Si", "C", "Si", "C", "Si", "C", "Si", "C", "Si", "C", "Si", "C", "Si", "C", "Si", "C", "Si", "C", "Si", "C", "Si", "C", "Si", "C", "Si", "C", "Si", "C", "Si", "C", "Si", "C", "Si", "C", "Si", "C", "C", "Si", "C", "Si", "C", "C", "Si", "Si", "Si", "Si", "Si", "Si", "C", "C", "C", "C", "Si", "Gd", "Gd", "Gd", "Gd", "B", "B", "B", "B", "B", "B", "B", "B", "Gd", "Gd", "Gd", "Gd", "B", "B", "B", "B", "B", "B", "B", "B", "Gd", "Gd", "Gd", "Gd", "B", "B", "B", "B", "B", "B", "B", "B", "Gd", "Gd", "Gd", "Gd"], "cartesian_positions_angstrom": [[-2.79, 5.152, -14.31], [-6.625, 3.954, -14.265], [-2.003, 1.847, -14.142], [1.842, 2.945, -14.104], [-3.144, 6.713, -13.514], [-2.428, 3.459, -13.251], [-7.042, 5.658, -13.183], [1.464, 4.548, -13.13], [-4.702, 4.557, -12.374], [-0.968, 5.674, -12.204], [-5.279, 7.665, -12.172], [-0.267, 2.329, -11.953], [-2.647, 3.527, -11.731], [-7.121, 5.493, -11.536], [1.497, 4.452, -11.324], [-7.777, 5.441, -10.087], [-2.949, 4.38, -10.091], [-4.583, 5.432, -10.082], [-1.523, 1.154, -9.974], [-6.144, 4.413, -9.961], [-1.478, 5.461, -9.912], [2.974, 4.375, -9.819], [0.026, 4.445, -9.81], [-4.603, 6.481, -8.54], [-3.068, 3.301, -8.505], [-6.173, 3.247, -8.498], [-1.556, 2.223, -8.477], [-4.591, 2.206, -8.482], [1.522, 2.146, -8.479], [-6.166, 7.546, -8.428], [0.02, 3.24, -8.418], [-7.705, 5.414, -6.948], [-1.537, 1.096, -6.941], [-4.618, 5.437, -6.953], [-3.066, 4.37, -6.946], [-6.156, 4.342, -6.938], [-1.531, 5.468, -6.919], [-0.012, -0.018, -6.906], [-0.0, 4.371, -6.894], [-4.617, 6.521, -5.399], [-6.16, 3.264, -5.396], [-1.535, 6.537, -5.382], [-3.075, 3.274, -5.399], [-7.699, 6.521, -5.391], [-6.161, 7.608, -5.383], [-1.54, 2.183, -5.387], [0.004, 3.263, -5.382], [-6.157, 4.354, -3.848], [-4.618, 5.442, -3.848], [-3.079, 4.354, -3.848], [-1.539, 5.442, -3.848], [-9.236, 4.354, -3.848], [-7.696, 5.442, -3.848], [0.0, 4.354, -3.848], [-1.539, 1.088, -3.848], [-4.618, 6.531, -2.309], [-6.157, 3.265, -2.309], [-4.618, 2.177, -2.309], [-3.079, 3.265, -2.309], [-7.696, 6.531, -2.309], [-6.157, 7.619, -2.309], [-1.539, 2.177, -2.309], [0.0, 3.265, -2.309], [-6.157, 4.354, -0.77], [-4.618, 5.442, -0.77], [-3.079, 4.354, -0.77], [-1.539, 5.442, -0.77], [-6.157, 8.708, -0.77], [-7.696, 5.442, -0.77], [0.0, 4.354, -0.77], [-1.539, 1.088, -0.77], [-4.618, 6.531, 0.77], [-6.157, 3.265, 0.77], [-4.618, 2.177, 0.77], [-3.079, 3.265, 0.77], [-7.696, 6.531, 0.77], [-6.157, 7.619, 0.77], [-1.539, 2.177, 0.77], [0.0, 3.265, 0.77], [-6.157, 4.354, 2.309], [-4.618, 5.442, 2.309], [-3.079, 4.354, 2.309], [-1.539, 5.442, 2.309], [-9.236, 4.354, 2.309], [-7.696, 5.442, 2.309], [0.0, 4.354, 2.309], [-1.539, 1.088, 2.309], [-4.618, 6.531, 3.848], [-6.157, 3.265, 3.848], [-4.618, 2.177, 3.848], [-3.079, 3.265, 3.848], [-7.696, 6.531, 3.848], [-6.157, 7.619, 3.848], [-1.539, 2.177, 3.848], [0.0, 3.265, 3.848], [-6.166, 4.367, 5.36], [-4.612, 5.426, 5.391], [-3.067, 4.339, 5.392], [-1.541, 5.436, 5.387], [-9.231, 4.38, 5.375], [-7.691, 5.47, 5.4], [-0.009, 4.341, 5.401], [-1.55, 1.088, 5.421], [-6.153, 3.238, 6.866], [-4.629, 6.537, 6.896], [-6.131, 7.649, 6.898], [-1.545, 6.508, 6.941], [-3.088, 3.236, 6.948], [-0.023, 3.244, 6.956], [1.562, 2.219, 6.976], [-1.542, 2.122, 7.032], [-6.194, 4.363, 8.308], [-9.125, 4.434, 8.415], [-3.072, 4.383, 8.427], [-0.068, 4.41, 8.446], [-1.569, 5.478, 8.456], [-7.625, 5.513, 8.482], [-4.658, 5.484, 8.534], [-1.527, 0.991, 8.607], [-5.103, 6.939, 9.765], [-1.934, 2.529, 10.608], [-2.539, 5.973, 10.642], [1.59, 3.585, 10.75], [-6.81, 4.798, 10.896], [-5.151, 6.854, 11.837], [-0.499, 4.746, 11.996], [0.237, 1.495, 12.013], [-4.396, 3.637, 12.019], [-3.947, 2.03, 12.746], [-4.739, 5.232, 12.747], [-8.646, 4.216, 12.776], [-0.155, 3.112, 12.799], [-2.441, 4.199, 13.687], [-6.304, 3.082, 13.709], [-1.682, 0.934, 13.718], [-7.071, 6.369, 13.728], [-8.617, 4.174, 14.676], [-0.15, 3.11, 14.707], [-3.976, 2.025, 14.723], [-4.74, 5.273, 14.689], [0.239, 1.472, 15.617], [-0.532, 4.748, 15.642], [-4.366, 3.643, 15.638], [-5.132, 6.897, 15.624], [-2.069, 2.569, 16.584], [-2.829, 5.822, 16.593], [-6.673, 4.724, 16.56], [1.78, 3.646, 16.558], [0.247, 1.465, 17.479], [-0.535, 4.738, 17.538], [-4.366, 3.647, 17.568], [-5.126, 6.912, 17.51], [-0.156, 3.115, 18.446], [-3.996, 2.021, 18.53], [-4.733, 5.264, 18.517], [-8.589, 4.18, 18.417], [-2.456, 4.19, 19.507], [-6.282, 3.094, 19.476], [-7.065, 6.355, 19.353], [-1.686, 0.928, 19.384]]}, "structure_relaxed_in_r2scan": {"lattice_angstrom": [[3.079, 4.354, 0.0], [-9.236, 4.354, 0.0], [-2.731, 3.447, 34.599]], "species": ["B", "B", "B", "B", "B", "B", "B", "B", "Gd", "Gd", "Gd", "Gd", "C", "B", "B", "C", "Si", "C", "C", "Si", "C", "Si", "Si", "Si", "C", "C", "Si", "Si", "Si", "C", "C", "C", "C", "C", "Si", "Si", "C", "Si", "Si", "Si", "C", "Si", "C", "Si", "C", "Si", "C", "Si", "C", "Si", "C", "Si", "C", "Si", "C", "Si", "C", "Si", "C", "Si", "C", "Si", "C", "Si", "C", "Si", "C", "Si", "C", "Si", "C", "Si", "C", "Si", "C", "Si", "C", "Si", "C", "Si", "C", "Si", "C", "Si", "C", "Si", "C", "Si", "C", "Si", "C", "Si", "C", "Si", "C", "Si", "C", "Si", "C", "Si", "C", "Si", "C", "C", "Si", "C", "Si", "C", "C", "Si", "Si", "Si", "Si", "Si", "Si", "C", "C", "C", "C", "Si", "Gd", "Gd", "Gd", "Gd", "B", "B", "B", "B", "B", "B", "B", "B", "Gd", "Gd", "Gd", "Gd", "B", "B", "B", "B", "B", "B", "B", "B", "Gd", "Gd", "Gd", "Gd", "B", "B", "B", "B", "B", "B", "B", "B", "Gd", "Gd", "Gd", "Gd"], "cartesian_positions_angstrom": [[-2.786, 5.124, -14.357], [-6.642, 3.915, -14.32], [-1.985, 1.826, -14.161], [1.832, 2.94, -14.1], [-3.154, 6.682, -13.568], [-2.425, 3.462, -13.287], [-7.063, 5.675, -13.201], [1.445, 4.54, -13.167], [-4.706, 4.519, -12.364], [-0.97, 5.666, -12.224], [-5.246, 7.619, -12.149], [-0.249, 2.337, -12.001], [-2.58, 3.557, -11.755], [-7.122, 5.459, -11.548], [1.487, 4.471, -11.316], [-7.759, 5.427, -10.085], [-2.929, 4.391, -10.093], [-4.592, 5.431, -10.08], [-1.516, 1.164, -9.972], [-6.15, 4.396, -9.951], [-1.47, 5.473, -9.896], [2.963, 4.364, -9.833], [0.033, 4.449, -9.809], [-4.601, 6.475, -8.529], [-3.066, 3.314, -8.498], [-6.175, 3.244, -8.476], [-1.553, 2.234, -8.478], [-4.588, 2.214, -8.471], [1.517, 2.149, -8.486], [-6.166, 7.545, -8.431], [0.022, 3.25, -8.406], [-7.71, 5.415, -6.95], [-1.538, 1.1, -6.941], [-4.622, 5.436, -6.944], [-3.066, 4.377, -6.945], [-6.16, 4.343, -6.935], [-1.532, 5.473, -6.91], [-0.015, -0.018, -6.91], [-0.002, 4.376, -6.892], [-4.618, 6.523, -5.398], [-6.161, 3.265, -5.389], [-1.535, 6.54, -5.381], [-3.074, 3.276, -5.397], [-7.703, 6.522, -5.395], [-6.164, 7.609, -5.382], [-1.542, 2.183, -5.389], [0.002, 3.264, -5.378], [-6.157, 4.354, -3.848], [-4.618, 5.442, -3.848], [-3.079, 4.354, -3.848], [-1.539, 5.442, -3.848], [-9.236, 4.354, -3.848], [-7.696, 5.442, -3.848], [0.0, 4.354, -3.848], [-1.539, 1.088, -3.848], [-4.618, 6.531, -2.309], [-6.157, 3.265, -2.309], [-4.618, 2.177, -2.309], [-3.079, 3.265, -2.309], [-7.696, 6.531, -2.309], [-6.157, 7.619, -2.309], [-1.539, 2.177, -2.309], [0.0, 3.265, -2.309], [-6.157, 4.354, -0.77], [-4.618, 5.442, -0.77], [-3.079, 4.354, -0.77], [-1.539, 5.442, -0.77], [-6.157, 8.708, -0.77], [-7.696, 5.442, -0.77], [0.0, 4.354, -0.77], [-1.539, 1.088, -0.77], [-4.618, 6.531, 0.77], [-6.157, 3.265, 0.77], [-4.618, 2.177, 0.77], [-3.079, 3.265, 0.77], [-7.696, 6.531, 0.77], [-6.157, 7.619, 0.77], [-1.539, 2.177, 0.77], [0.0, 3.265, 0.77], [-6.157, 4.354, 2.309], [-4.618, 5.442, 2.309], [-3.079, 4.354, 2.309], [-1.539, 5.442, 2.309], [-9.236, 4.354, 2.309], [-7.696, 5.442, 2.309], [0.0, 4.354, 2.309], [-1.539, 1.088, 2.309], [-4.618, 6.531, 3.848], [-6.157, 3.265, 3.848], [-4.618, 2.177, 3.848], [-3.079, 3.265, 3.848], [-7.696, 6.531, 3.848], [-6.157, 7.619, 3.848], [-1.539, 2.177, 3.848], [0.0, 3.265, 3.848], [-6.175, 4.368, 5.36], [-4.618, 5.424, 5.389], [-3.069, 4.34, 5.396], [-1.546, 5.439, 5.376], [-9.233, 4.385, 5.372], [-7.693, 5.476, 5.394], [-0.015, 4.344, 5.4], [-1.555, 1.088, 5.408], [-6.171, 3.246, 6.863], [-4.641, 6.541, 6.89], [-6.129, 7.664, 6.892], [-1.56, 6.515, 6.928], [-3.098, 3.235, 6.951], [-0.032, 3.25, 6.94], [1.552, 2.242, 6.964], [-1.542, 2.118, 7.016], [-6.222, 4.375, 8.309], [-9.125, 4.467, 8.403], [-3.102, 4.382, 8.441], [-0.101, 4.389, 8.474], [-1.591, 5.483, 8.427], [-7.634, 5.56, 8.483], [-4.683, 5.486, 8.522], [-1.538, 0.985, 8.587], [-5.039, 6.943, 9.752], [-1.912, 2.496, 10.601], [-2.475, 5.937, 10.664], [1.567, 3.543, 10.686], [-6.771, 4.791, 10.919], [-5.115, 6.848, 11.843], [-0.458, 4.74, 12.06], [0.247, 1.476, 12.049], [-4.366, 3.624, 12.07], [-3.941, 2.015, 12.811], [-4.722, 5.218, 12.774], [-8.621, 4.207, 12.798], [-0.122, 3.102, 12.847], [-2.409, 4.181, 13.727], [-6.312, 3.069, 13.725], [-1.658, 0.918, 13.743], [-7.03, 6.371, 13.732], [-8.594, 4.165, 14.695], [-0.125, 3.1, 14.728], [-3.967, 2.016, 14.728], [-4.732, 5.262, 14.701], [0.259, 1.457, 15.641], [-0.518, 4.732, 15.666], [-4.361, 3.638, 15.649], [-5.129, 6.884, 15.638], [-2.057, 2.553, 16.604], [-2.822, 5.818, 16.601], [-6.661, 4.716, 16.589], [1.793, 3.635, 16.584], [0.266, 1.455, 17.49], [-0.531, 4.733, 17.56], [-4.362, 3.64, 17.572], [-5.118, 6.902, 17.529], [-0.144, 3.11, 18.469], [-3.984, 2.016, 18.54], [-4.727, 5.254, 18.522], [-8.583, 4.163, 18.436], [-2.458, 4.168, 19.53], [-6.263, 3.098, 19.492], [-7.044, 6.355, 19.393], [-1.704, 0.915, 19.441]]}}, {"contact_face": "(10-11)", "contact_strains_percent": [5.7, -1.9], "area_angstrom2": 67.0, "formula": "C71B43Gd20Si71", "electron_barrier_eV": 0.77, "hole_barrier_eV": 1.45, "interface_energy_J_per_m2": 2.0, "rough_electron_barriers_at_the_semiconductors_upper_and_lower_faces_from_the_field_in_its_middle_eV": [0.89, 0.65], "k_mesh": [6, 2, 1], "largest_force_eV_per_angstrom": 0.087, "relaxation_settled": true, "thickest_mixed_layer_angstrom": 0.1, "contact_atoms": 63, "contact_atoms_over_3.6_angstrom_from_the_semiconductors": 34, "structure_from_the_learned_potential": {"lattice_angstrom": [[3.079, 4.354, 0.0], [-9.236, 8.707, 0.0], [3.288, -3.242, 33.84]], "species": ["B", "B", "B", "B", "Gd", "Gd", "Gd", "Gd", "B", "B", "B", "B", "B", "B", "B", "B", "Gd", "B", "Gd", "Gd", "Gd", "B", "B", "B", "Si", "C", "Si", "Si", "C", "C", "C", "Si", "Si", "C", "Si", "Si", "C", "Si", "C", "C", "Si", "Si", "C", "Si", "C", "Si", "C", "Si", "C", "Si", "C", "Si", "C", "Si", "C", "Si", "C", "Si", "C", "Si", "C", "Si", "C", "Si", "C", "Si", "C", "Si", "C", "Si", "C", "Si", "C", "Si", "C", "Si", "C", "Si", "C", "Si", "C", "Si", "C", "Si", "C", "Si", "C", "Si", "C", "Si", "C", "Si", "C", "Si", "C", "Si", "C", "Si", "C", "Si", "C", "Si", "C", "Si", "C", "Si", "C", "Si", "C", "Si", "C", "Si", "C", "Si", "C", "Si", "C", "Si", "C", "Si", "C", "Si", "C", "Si", "C", "Si", "C", "Si", "C", "C", "Si", "C", "Si", "Si", "C", "C", "Si", "Si", "C", "Si", "C", "C", "Si", "C", "Si", "Si", "C", "C", "Si", "C", "C", "Si", "Si", "Si", "C", "C", "Si", "Si", "Si", "C", "C", "C", "Si", "C", "Si", "B", "C", "B", "B", "B", "B", "Gd", "B", "Gd", "Gd", "Gd", "B", "B", "B", "B", "B", "B", "B", "B", "B", "Gd", "Gd", "Gd", "Gd", "B", "B", "B", "B", "B", "B", "B", "B", "Gd", "Gd", "Gd", "Gd", "B", "B", "B", "B"], "cartesian_positions_angstrom": [[-0.382, 7.496, -13.466], [-3.424, 8.511, -13.443], [-0.371, 2.022, -13.363], [-6.494, 9.581, -13.329], [-4.305, 5.729, -13.156], [-1.251, 4.66, -13.064], [-4.268, 11.141, -12.951], [1.863, 3.585, -12.8], [-2.104, 2.092, -12.712], [-2.091, 7.455, -12.728], [-5.124, 8.474, -12.676], [-8.151, 9.476, -12.554], [0.358, 5.684, -11.36], [-2.518, 6.332, -11.346], [-5.402, 7.306, -11.32], [-8.367, 8.34, -11.089], [-0.288, 2.018, -10.712], [-4.198, 6.269, -10.696], [-3.246, 3.83, -10.603], [-3.277, 8.812, -10.606], [-6.318, 9.841, -10.551], [-1.118, 5.656, -10.521], [-6.887, 7.408, -10.336], [-6.451, 12.606, -9.877], [0.728, 4.674, -9.729], [-6.191, 7.686, -8.654], [-4.542, 6.616, -8.634], [-1.518, 6.528, -8.501], [-6.207, 11.88, -8.483], [0.03, 3.318, -8.463], [-3.009, 7.637, -8.474], [-4.584, 10.932, -8.438], [1.475, 2.145, -8.347], [-3.101, 3.262, -8.343], [-1.623, 2.266, -8.265], [-6.166, 8.704, -7.028], [-4.622, 5.494, -7.001], [-3.039, 8.704, -6.986], [-4.608, 9.773, -6.958], [-1.539, 5.434, -6.933], [-6.173, 13.012, -6.919], [-3.101, 4.392, -6.932], [-7.729, 9.744, -6.88], [-0.014, 4.376, -6.889], [1.56, 5.422, -6.852], [-4.608, 10.871, -5.4], [-6.16, 7.627, -5.44], [-1.541, 6.545, -5.394], [-3.082, 3.283, -5.375], [-4.612, 6.544, -5.428], [-3.072, 7.639, -5.397], [-7.703, 10.866, -5.367], [-6.162, 11.941, -5.388], [-1.546, 2.194, -5.347], [0.003, 3.258, -5.381], [-6.157, 8.708, -3.848], [-4.618, 9.796, -3.848], [-3.079, 4.354, -3.848], [-1.539, 5.442, -3.848], [-3.079, 8.708, -3.848], [-4.618, 5.442, -3.848], [-9.236, 8.708, -3.848], [-7.696, 9.796, -3.848], [0.0, 4.354, -3.848], [1.539, 5.442, -3.848], [-4.618, 10.884, -2.309], [-6.157, 7.619, -2.309], [-1.539, 6.531, -2.309], [-3.079, 3.265, -2.309], [-4.618, 6.531, -2.309], [-3.079, 7.619, -2.309], [-7.696, 10.884, -2.309], [-6.157, 11.973, -2.309], [-1.539, 2.177, -2.309], [0.0, 3.265, -2.309], [-6.157, 8.708, -0.77], [-4.618, 9.796, -0.77], [-3.079, 4.354, -0.77], [-1.539, 5.442, -0.77], [-3.079, 8.708, -0.77], [-4.618, 5.442, -0.77], [-9.236, 8.708, -0.77], [-7.696, 9.796, -0.77], [0.0, 4.354, -0.77], [1.539, 5.442, -0.77], [-4.618, 10.884, 0.77], [-6.157, 7.619, 0.77], [-1.539, 6.531, 0.77], [-3.079, 3.265, 0.77], [-4.618, 6.531, 0.77], [-3.079, 7.619, 0.77], [-7.696, 10.884, 0.77], [-6.157, 11.973, 0.77], [-1.539, 2.177, 0.77], [0.0, 3.265, 0.77], [-6.157, 8.708, 2.309], [-4.618, 9.796, 2.309], [-3.079, 4.354, 2.309], [-1.539, 5.442, 2.309], [-3.079, 8.708, 2.309], [-4.618, 5.442, 2.309], [-9.236, 8.708, 2.309], [-7.696, 9.796, 2.309], [0.0, 4.354, 2.309], [1.539, 5.442, 2.309], [-4.618, 10.884, 3.848], [-6.157, 7.619, 3.848], [-1.539, 6.531, 3.848], [-3.079, 3.265, 3.848], [-4.618, 6.531, 3.848], [-3.079, 7.619, 3.848], [-7.696, 10.884, 3.848], [-6.157, 11.973, 3.848], [-1.539, 2.177, 3.848], [0.0, 3.265, 3.848], [-6.159, 8.709, 5.4], [-4.623, 9.805, 5.396], [-3.077, 4.352, 5.376], [-1.538, 5.432, 5.367], [-3.084, 8.718, 5.373], [-4.617, 5.442, 5.383], [-9.234, 8.704, 5.411], [-7.696, 9.798, 5.399], [0.003, 4.345, 5.393], [1.54, 5.438, 5.404], [-1.539, 6.53, 6.882], [-3.08, 7.622, 6.891], [-4.621, 6.54, 6.917], [-3.076, 3.253, 6.902], [0.004, 3.253, 6.938], [-4.629, 10.892, 6.954], [-6.16, 7.622, 6.948], [-7.689, 10.874, 6.96], [-1.534, 2.162, 6.96], [-6.162, 11.984, 6.971], [-1.532, 5.426, 8.393], [-3.101, 8.732, 8.407], [-3.074, 4.352, 8.417], [-4.616, 5.436, 8.448], [0.01, 4.338, 8.471], [-4.635, 9.81, 8.49], [-7.692, 9.802, 8.507], [-6.162, 8.702, 8.513], [1.541, 5.439, 8.54], [-9.224, 8.703, 8.556], [-1.562, 6.558, 9.864], [-3.084, 7.618, 9.892], [-3.093, 3.256, 9.946], [-4.614, 6.521, 9.986], [0.007, 3.244, 10.036], [-6.157, 7.563, 10.05], [-7.657, 10.867, 10.102], [-4.636, 10.862, 10.113], [-1.552, 2.176, 10.114], [-6.151, 11.986, 10.125], [-1.614, 5.483, 11.34], [-3.092, 8.704, 11.388], [-3.058, 4.364, 11.422], [-0.043, 4.505, 11.403], [-4.604, 9.714, 11.558], [-4.636, 5.455, 11.596], [-7.626, 9.76, 11.55], [-6.112, 8.651, 11.602], [1.534, 5.495, 11.712], [0.058, 0.079, 11.733], [-1.819, 6.37, 12.632], [-3.037, 7.442, 12.744], [-4.558, 6.581, 12.809], [0.752, 5.081, 13.189], [-6.082, 7.621, 13.68], [-0.552, 5.987, 13.693], [-1.027, 3.041, 13.733], [-6.059, 12.704, 13.75], [-7.027, 10.39, 13.765], [-4.029, 9.461, 13.965], [-4.134, 4.106, 14.018], [-3.266, 6.657, 14.063], [-7.788, 7.587, 14.435], [1.582, 4.138, 14.365], [-1.943, 5.605, 14.54], [-4.912, 6.589, 14.582], [-2.174, 4.354, 15.9], [0.989, 3.231, 15.802], [-5.264, 5.449, 16.008], [-5.154, 10.863, 15.948], [-2.997, 7.152, 16.474], [0.128, 5.969, 16.151], [-6.038, 8.2, 16.317], [0.15, 0.563, 16.199], [-3.866, 4.35, 16.701], [-0.775, 3.247, 16.54], [-3.853, 9.784, 16.734], [-6.895, 10.836, 16.61], [-1.111, 7.552, 18.218], [-1.134, 2.104, 18.07], [-4.226, 8.631, 18.308], [-7.291, 9.724, 18.147], [-5.088, 5.866, 18.645], [-1.984, 4.802, 18.53], [-5.079, 11.341, 18.553], [1.086, 3.725, 18.464], [-2.864, 7.524, 19.048], [0.212, 6.438, 18.859], [-5.906, 8.586, 18.994], [0.225, 0.996, 18.846]]}, "structure_relaxed_in_r2scan": {"lattice_angstrom": [[3.079, 4.354, 0.0], [-9.236, 8.707, 0.0], [3.347, -3.157, 33.94]], "species": ["B", "B", "B", "B", "Gd", "Gd", "Gd", "Gd", "B", "B", "B", "B", "B", "B", "B", "B", "Gd", "B", "Gd", "Gd", "Gd", "B", "B", "B", "Si", "C", "Si", "Si", "C", "C", "C", "Si", "Si", "C", "Si", "Si", "C", "Si", "C", "C", "Si", "Si", "C", "Si", "C", "Si", "C", "Si", "C", "Si", "C", "Si", "C", "Si", "C", "Si", "C", "Si", "C", "Si", "C", "Si", "C", "Si", "C", "Si", "C", "Si", "C", "Si", "C", "Si", "C", "Si", "C", "Si", "C", "Si", "C", "Si", "C", "Si", "C", "Si", "C", "Si", "C", "Si", "C", "Si", "C", "Si", "C", "Si", "C", "Si", "C", "Si", "C", "Si", "C", "Si", "C", "Si", "C", "Si", "C", "Si", "C", "Si", "C", "Si", "C", "Si", "C", "Si", "C", "Si", "C", "Si", "C", "Si", "C", "Si", "C", "Si", "C", "Si", "C", "C", "Si", "C", "Si", "Si", "C", "C", "Si", "Si", "C", "Si", "C", "C", "Si", "C", "Si", "Si", "C", "C", "Si", "C", "C", "Si", "Si", "Si", "C", "C", "Si", "Si", "Si", "C", "C", "C", "Si", "C", "Si", "B", "C", "B", "B", "B", "B", "Gd", "B", "Gd", "Gd", "Gd", "B", "B", "B", "B", "B", "B", "B", "B", "B", "Gd", "Gd", "Gd", "Gd", "B", "B", "B", "B", "B", "B", "B", "B", "Gd", "Gd", "Gd", "Gd", "B", "B", "B", "B"], "cartesian_positions_angstrom": [[-0.398, 7.486, -13.496], [-3.444, 8.487, -13.456], [-0.382, 2.014, -13.391], [-6.502, 9.567, -13.339], [-4.314, 5.719, -13.177], [-1.265, 4.655, -13.114], [-4.275, 11.134, -12.97], [1.848, 3.6, -12.799], [-2.12, 2.088, -12.732], [-2.095, 7.456, -12.754], [-5.12, 8.462, -12.687], [-8.123, 9.502, -12.566], [0.323, 5.713, -11.363], [-2.516, 6.361, -11.381], [-5.405, 7.312, -11.305], [-8.364, 8.34, -11.088], [-0.274, 2.046, -10.728], [-4.198, 6.269, -10.685], [-3.242, 3.85, -10.628], [-3.26, 8.863, -10.581], [-6.292, 9.865, -10.537], [-1.149, 5.671, -10.507], [-6.907, 7.415, -10.339], [-6.437, 12.626, -9.877], [0.756, 4.682, -9.728], [-6.176, 7.7, -8.651], [-4.541, 6.605, -8.617], [-1.515, 6.519, -8.492], [-6.216, 11.882, -8.495], [0.02, 3.32, -8.466], [-3.005, 7.627, -8.47], [-4.581, 10.96, -8.435], [1.466, 2.135, -8.359], [-3.104, 3.251, -8.345], [-1.623, 2.267, -8.274], [-6.159, 8.714, -7.021], [-4.62, 5.494, -6.994], [-3.034, 8.705, -6.978], [-4.598, 9.785, -6.963], [-1.543, 5.43, -6.924], [-6.173, 13.011, -6.914], [-3.102, 4.385, -6.928], [-7.728, 9.742, -6.884], [-0.019, 4.375, -6.88], [1.562, 5.424, -6.852], [-4.601, 10.874, -5.4], [-6.154, 7.632, -5.435], [-1.544, 6.544, -5.393], [-3.085, 3.279, -5.375], [-4.61, 6.544, -5.424], [-3.073, 7.64, -5.395], [-7.702, 10.864, -5.37], [-6.16, 11.938, -5.388], [-1.547, 2.192, -5.347], [0.004, 3.256, -5.379], [-6.157, 8.708, -3.848], [-4.618, 9.796, -3.848], [-3.079, 4.354, -3.848], [-1.539, 5.442, -3.848], [-3.079, 8.708, -3.848], [-4.618, 5.442, -3.848], [-9.236, 8.708, -3.848], [-7.696, 9.796, -3.848], [0.0, 4.354, -3.848], [1.539, 5.442, -3.848], [-4.618, 10.884, -2.309], [-6.157, 7.619, -2.309], [-1.539, 6.531, -2.309], [-3.079, 3.265, -2.309], [-4.618, 6.531, -2.309], [-3.079, 7.619, -2.309], [-7.696, 10.884, -2.309], [-6.157, 11.973, -2.309], [-1.539, 2.177, -2.309], [0.0, 3.265, -2.309], [-6.157, 8.708, -0.77], [-4.618, 9.796, -0.77], [-3.079, 4.354, -0.77], [-1.539, 5.442, -0.77], [-3.079, 8.708, -0.77], [-4.618, 5.442, -0.77], [-9.236, 8.708, -0.77], [-7.696, 9.796, -0.77], [0.0, 4.354, -0.77], [1.539, 5.442, -0.77], [-4.618, 10.884, 0.77], [-6.157, 7.619, 0.77], [-1.539, 6.531, 0.77], [-3.079, 3.265, 0.77], [-4.618, 6.531, 0.77], [-3.079, 7.619, 0.77], [-7.696, 10.884, 0.77], [-6.157, 11.973, 0.77], [-1.539, 2.177, 0.77], [0.0, 3.265, 0.77], [-6.157, 8.708, 2.309], [-4.618, 9.796, 2.309], [-3.079, 4.354, 2.309], [-1.539, 5.442, 2.309], [-3.079, 8.708, 2.309], [-4.618, 5.442, 2.309], [-9.236, 8.708, 2.309], [-7.696, 9.796, 2.309], [0.0, 4.354, 2.309], [1.539, 5.442, 2.309], [-4.618, 10.884, 3.848], [-6.157, 7.619, 3.848], [-1.539, 6.531, 3.848], [-3.079, 3.265, 3.848], [-4.618, 6.531, 3.848], [-3.079, 7.619, 3.848], [-7.696, 10.884, 3.848], [-6.157, 11.973, 3.848], [-1.539, 2.177, 3.848], [0.0, 3.265, 3.848], [-6.161, 8.708, 5.398], [-4.624, 9.803, 5.392], [-3.077, 4.352, 5.377], [-1.538, 5.434, 5.366], [-3.085, 8.715, 5.373], [-4.619, 5.441, 5.383], [-9.236, 8.704, 5.407], [-7.697, 9.797, 5.395], [0.003, 4.346, 5.393], [1.54, 5.439, 5.402], [-1.537, 6.53, 6.882], [-3.081, 7.619, 6.892], [-4.624, 6.538, 6.916], [-3.076, 3.256, 6.904], [0.003, 3.253, 6.936], [-4.634, 10.889, 6.947], [-6.164, 7.618, 6.943], [-7.692, 10.872, 6.953], [-1.536, 2.164, 6.958], [-6.165, 11.98, 6.962], [-1.532, 5.428, 8.392], [-3.106, 8.73, 8.404], [-3.074, 4.355, 8.419], [-4.618, 5.433, 8.45], [0.01, 4.34, 8.469], [-4.64, 9.805, 8.481], [-7.698, 9.797, 8.498], [-6.169, 8.701, 8.502], [1.539, 5.439, 8.535], [-9.23, 8.699, 8.542], [-1.563, 6.567, 9.857], [-3.09, 7.621, 9.892], [-3.096, 3.261, 9.944], [-4.62, 6.519, 9.984], [0.003, 3.242, 10.034], [-6.163, 7.56, 10.041], [-7.667, 10.858, 10.086], [-4.642, 10.857, 10.09], [-1.554, 2.176, 10.11], [-6.16, 11.971, 10.108], [-1.614, 5.504, 11.332], [-3.095, 8.713, 11.381], [-3.051, 4.362, 11.444], [-0.049, 4.498, 11.412], [-4.616, 9.719, 11.55], [-4.643, 5.464, 11.61], [-7.643, 9.742, 11.538], [-6.118, 8.65, 11.584], [1.537, 5.481, 11.705], [0.041, 0.052, 11.692], [-1.826, 6.377, 12.606], [-3.03, 7.421, 12.741], [-4.604, 6.59, 12.811], [0.76, 5.051, 13.191], [-6.091, 7.635, 13.687], [-0.591, 5.93, 13.669], [-1.028, 3.016, 13.754], [-6.045, 12.702, 13.748], [-7.043, 10.393, 13.765], [-4.027, 9.454, 13.944], [-4.141, 4.077, 14.044], [-3.278, 6.641, 14.045], [-7.786, 7.596, 14.463], [1.565, 4.147, 14.386], [-1.959, 5.568, 14.562], [-4.912, 6.587, 14.574], [-2.192, 4.328, 15.928], [0.992, 3.239, 15.842], [-5.252, 5.478, 16.037], [-5.145, 10.887, 15.98], [-2.988, 7.175, 16.501], [0.131, 5.949, 16.146], [-6.009, 8.224, 16.338], [0.167, 0.558, 16.233], [-3.846, 4.37, 16.745], [-0.769, 3.266, 16.574], [-3.822, 9.821, 16.764], [-6.878, 10.86, 16.645], [-1.091, 7.591, 18.272], [-1.117, 2.156, 18.132], [-4.199, 8.678, 18.373], [-7.274, 9.77, 18.192], [-5.044, 5.912, 18.703], [-1.946, 4.853, 18.586], [-5.05, 11.387, 18.623], [1.107, 3.766, 18.494], [-2.821, 7.589, 19.112], [0.252, 6.5, 18.895], [-5.866, 8.635, 19.048], [0.262, 1.064, 18.89]]}}], "notes_on_the_results": {"notes": ["the search could add or remove atoms at the chemical potentials given, as if from a reservoir, and the interface energy includes what that gained; had the two crystals been their only source, with pure elements left over, the same cells would give 2.26 J/m², or less if those elements reacted in turn"]}, "run_times": ["structure search with the learned potential PET-MAD, 2 runs (160 to 205 atoms): 599 to 835 s each on 16 vCPUs (AMD EPYC).", "r²SCAN relaxation in our DFT code, 2 runs (160 to 205 atoms): 455 to 846 s each on 16 vCPUs (Intel Xeon).", "r²SCAN single point in our DFT code, 2 runs (160 to 205 atoms): 467 to 527 s each on 16 vCPUs (Intel Xeon)."]}